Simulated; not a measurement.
{"formula": "V3C", "space_group": "Pmmn", "property": "Bader charges", "method": {"name": "r²SCAN, with Bader's analysis of the density", "program": "our DFT code", "known_error": "In our tests on over 100 crystals, our DFT code's and VASP's mean charges of an element differed by 0.01 e in the median, and by about 0.3 e at most, in perchlorates, where our DFT code's match a calculation with all the electrons."}, "notes": ["Sites are numbered by element in the order of the structure's list, and are given only where an element's atoms differ by 0.05 e or more.", "A Bader charge is not an oxidation state: in a salt it's usually smaller, and in an alloy it also counts how the atoms share the space.", "Our own script averages the atoms' charges, and gives any maximum of the density on a bond between two like atoms of a non-metal or metalloid to those atoms.", "Electrons between the atoms, as in an electride, count as an atom's unless the density has a maximum there."], "structure": {"origin_choice": 2, "cell": {"a": 4.182, "b": 7.876, "c": 2.798}, "sites": [["V", "2a", 0.25, 0.25, 0.0554], ["V", "4e", 0.25, 0.5744, 0.3868], ["C", "2b", 0.25, 0.75, 0.8811]], "relaxed_in": "r²SCAN", "starting_structure": "a calculated one from the Open Quantum Materials Database"}, "values": {"mean_charges_e": {"V": 0.63, "C": -1.89}, "charges_of_unlike_sites_e": {"V1": 0.68, "V2": 0.6}, "mean_basin_volumes_Å3": {"V": 11.8, "C": 10.7}}, "ground_state": {"method": "r²SCAN", "program": "our DFT code", "energy_above_hull_meV_per_atom": 60, "magnetic_order": "none"}, "notes_on_the_results": {"notes": ["The remaining notes are on the crystal's structure and ground state.", "Another structure of this formula, one from Alexandria in space group Cmcm, lies 31 meV per atom below the crystal."]}, "run_times": {"this_property": ["Our DFT code, r²SCAN single point with Bader charges (8 atoms, 936 k-points): 54 s on 4 vCPUs (Intel Xeon)."]}}